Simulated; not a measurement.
{"formula": "Ni2VSn", "space_group": "C2/m", "property": "a structure, formation energy and energy above competing phases from up to four learned potentials", "method": {"name": "a look by learned potentials, starting from the crystal as relaxed in r²SCAN", "program": "UPET 0.3.1; MACE 0.3.16; ASE 3.30", "run_in": "the learned potential PET-OMATPES", "as_run": ["Learned potentials relaxed the crystal again, with its symmetry kept, so the structure and all values here come from their relaxations and not from DFT's. They give no moments and no gap. This is PET-OMATPES's structure."], "in_general": "Up to four learned potentials, and not DFT, relax the crystal, its elements and its likeliest competing phases: PET-MAD 1.6 and PET-OMATPES, which learned r²SCAN, and PET-OMat and MACE-MPA-0, which learned PBE. The first that suits it gives the values. None has dispersion or tells magnetic orders apart. For nine in ten dense, nonmagnetic crystals, volume was within 1% of r²SCAN's, and energy above competing phases within 25 meV per atom. ASE relaxes each structure, and our own scripts compare their energies. A gas is taken as a solid, with a fixed correction to r²SCAN's gas in the potentials that learned that functional."}, "notes": ["potential | learned from | space group | volume (Å³ per atom) | formation energy (eV per atom) | height above the lowest mixture (meV per atom)", "Fixed settings of the potentials' relaxations of a crystal and its competing phases, unless a run says otherwise: BFGS moves the atoms and the cell together, in steps of up to 0.15 Å, until the forces are under 0.003 eV/Å or ten energies in a row lie within 0.04 meV per atom. It stops after 300 steps, or fewer in a cell of over 20 atoms, and has then settled only if its energy moved by under 2 meV per atom in the last fifth of those steps."], "caution": "Some of these results are doubtful; see the notes after them.", "values": {"volume_in_a_learned_potential_at_its_own_relaxed_structure_in_Å³_per_atom": 13.65, "formation_energy_in_a_learned_potential_at_its_own_relaxed_structures_in_eV_per_atom": -0.122, "energy_above_competing_phases_in_a_learned_potential_at_its_own_relaxed_structures_in_meV_per_atom": 83}, "structure": {"cell": {"a": 7.549, "b": 4.15, "c": 7.574, "beta": 113.26}, "sites": [["Ni", "4i", 0.1223, 0, 0.3716], ["Ni", "4i", 0.3746, 0, 0.1252], ["V", "4i", 0.2513, 0, 0.7503], ["Sn", "2a", 0, 0, 0], ["Sn", "2d", 0, 0.5, 0.5]], "relaxed_in": "r²SCAN", "starting_structure": "a measured one from the Crystallography Open Database"}, "notes_on_the_results": {"notes": ["Learned potentials relaxed the crystal again, with its symmetry kept, so the structure and all values here come from their relaxations and not from DFT's. They give no moments and no gap. This is PET-OMATPES's structure.", "Relaxed Ni₂VSn: space group I4/mmm, which is within 0.1 Å of space group Fm-3m, 4 atoms in the primitive cell, 13.65 Å³ per atom, 8.73 g/cm³", "{\"group\": \"I4/mmm\", \"cell\": {\"a\": 4.264, \"c\": 6.006}, \"sites\": [[\"Ni\", \"4d\", 0, 0.5, 0.25], [\"V\", \"2a\", 0, 0, 0], [\"Sn\", \"2b\", 0, 0, 0.5]]}", "The crystal began in space group C2/m with 8 atoms in the primitive cell, and ended within 0.03 Å of this higher symmetry.", "Neighbours: Ni has 4 V at 2.61 Å, 4 Sn at 2.61 Å and 6 Ni (2 at 3.00 and 4 at 3.02 Å). V has 8 Ni at 2.61 Å and 6 Sn (2 at 3.00 and 4 at 3.02 Å). Sn has 8 Ni at 2.61 Å and 6 V (2 at 3.00 and 4 at 3.02 Å).", "PET-OMATPES | r²SCAN | Fm-3m | 13.65 | −0.122 | 83", "PET-OMat | PBE | I4/mmm | 13.78 | −0.119 | 118", "MACE-MPA-0 | PBE | I4/mmm | 13.82 | −0.112 | 119", "Each potential's energies are on its own scale. It relaxed the elements too, and the listed phases that were likeliest to compete: 16 compounds of other formulas. In PET-OMATPES the energy above these competing phases is 83 meV per atom, which is the height above the mixture.", "PET-MAD is left out, since it learned from calculations without spin. Given the above, the following numbers count as no result, and can be far off. PET-MAD gave a volume of 13.38 Å³ per atom, a formation energy of −0.154 eV per atom and a height of 112 meV per atom above the lowest mixture.", "In PET-OMATPES and PET-MAD, the lowest mixture is 55% Ni₆Sn₅ (from our own calculations, space group C2/c), 24% V₃Ni (from the Materials Project, space group Pm-3n) and 21% VNi₂ (from the Materials Project, space group Immm), by atoms. In PET-OMat and MACE-MPA-0, it is 55% Ni₆Sn₅ (from our own calculations, space group C2/c), 28% V₃Ni (from the Materials Project, space group Pm-3n) and 18% VNi₃ (structure by analogy, space group Pmmn), by atoms.", "MACE-MPA-0's result depends on where it starts. Started again from the structure above, MACE-MPA-0 ends 4 meV per atom higher than in its row. It may have left that structure, so neither value need be that structure's energy.", "Relaxing the crystal took 18 steps in PET-OMATPES (from PET-OMat's result), 27 steps in PET-OMat and 23 steps in MACE-MPA-0."]}, "run_times": {"this_calculation": ["The learned potentials MACE-MPA-0, PET-MAD, PET-OMat and PET-OMATPES, relaxation in each, 22 runs: from 14 s (3 atoms) to 50 s (56 atoms) on 4 vCPUs, summing to 10 min."]}}